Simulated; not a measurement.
{"material": "PtSeS on WSTe", "family": "stacked monolayers of transition-metal dichalcogenides", "design": {"first": "WSTe", "second": "PtSeS"}, "what": "The band offsets of one monolayer on another. The barrier for an electron is the second sheet's conduction edge less the first's, and for a hole the first's valence edge less the second's. Where a sheet's two faces are of different elements, the one named last faces the other sheet. A polar sheet's free structure may be given either way up. No sheet's stability was tested. Structures are Cartesian, in Å.", "method": "Each free sheet is relaxed in r²SCAN+rVV10 within its structure type, after a rough relaxation in PBEsol. Its band edges against the vacuum are HSE06's, with r²SCAN's shift by spin–orbit coupling. A slightly strained common cell, relaxed in r²SCAN+rVV10, adds the dipole that joining makes. It stands for a twisted or incommensurate stack, on which the spacing and binding depend. The sheets' mixing of states and screening of each other are left out, as are excitons, and an alloy is one ordered cell. All is in VASP, without spin polarisation.", "check_against_measurements": {"summary": "Five measured barriers for electrons, all between dichalcogenides of Mo, W or Pt, were missed by 0.07 eV on average, and the difference between two that share a sheet by 0.13 eV, against 0.29 for predicting no change. Three are differences of excitons' energies that neglect their binding, so are probably too small (Baranowski 2017, Catanzaro 2023, Zhao 2024), one is converted from a valence offset (Li 2021, with Goryca 2019's gaps), and the only one from tunnelling spectra was missed by 0.26 eV (Zhang 2025). No polar sheet, no sheet of Zr, Hf or Pd, and no gap or binding energy was checked.", "properties": {"barrier for electrons": {"bar": "missed, with only five measured junctions and four independent changes, where it asks for six of each (their error in a change was 0.13 eV, against 0.29 for predicting none)", "least_change_taken_as_resolved": "0.3 eV"}}, "failed": {"barrier for holes": "an error in a change of 1.12 eV, against a bar of 0.35 and 1.07 for predicting no change, mostly through three doubtful measurements among nine"}}, "caution": "Some of these results are doubtful; see the notes after them.", "first": {"name": "WSTe", "formula": "WTeS", "structure_type": "trigonal prisms, like MoS₂", "edges_against_the_facing_vacuum_eV": {"r2SCAN": {"valence": -4.419, "conduction": -3.064}, "HSE06": {"valence": -4.64, "conduction": -2.903}, "HSE06_with_spin_orbit_shift": {"valence": -4.597, "conduction": -2.948}}, "edges_in_this_cell's_zone": ["0.06 Å⁻¹ from Γ", "K"], "gap_eV": 1.649, "least_direct_gap_eV": 1.746, "vacuum_rise_from_far_to_facing_side_eV": -1.481, "before_relaxing": {"symbols": ["S", "W", "Te"], "cell": [[3.1702, 0.0, 0.0], [-1.5851, 2.745474, 0.0], [0.0, 0.0, 17.635568]], "positions": [[0.0, 1.830316, 7.0], [0.0, 0.0, 8.583144], [0.0, 1.830316, 10.635568]]}, "relaxed": {"symbols": ["S", "W", "Te"], "cell": [[3.349885, 0.0, 0.0], [-1.674943, 2.901086, 0.0], [0.0, 0.0, 17.371237]], "positions": [[-0.0, 1.934057, 7.0], [-0.0, 0.0, 8.476005], [-0.0, 1.934057, 10.371237]]}}, "second": {"name": "PtSeS", "formula": "PtSeS", "structure_type": "octahedra, like CdI₂", "edges_against_the_facing_vacuum_eV": {"r2SCAN": {"valence": -6.623, "conduction": -4.838}, "HSE06": {"valence": -6.923, "conduction": -4.655}, "HSE06_with_spin_orbit_shift": {"valence": -6.786, "conduction": -4.675}}, "edges_in_this_cell's_zone": ["Γ", "0.45 Å⁻¹ from Γ"], "gap_eV": 2.111, "least_direct_gap_eV": 2.29, "vacuum_rise_from_far_to_facing_side_eV": 0.744, "before_relaxing": {"symbols": ["S", "Pt", "Se"], "cell": [[3.4463, 0.0, 0.0], [-1.72315, 2.984583, 0.0], [0.0, 0.0, 16.970596]], "positions": [[-0.0, 1.989722, 7.0], [0.0, 0.0, 8.359818], [1.72315, 0.994861, 9.970596]]}, "relaxed": {"symbols": ["S", "Pt", "Se"], "cell": [[3.606292, 0.0, 0.0], [-1.803146, 3.12314, 0.0], [0.0, 0.0, 16.576884]], "positions": [[-0.0, 2.082093, 7.0], [-0.0, 0.0, 8.224162], [1.803146, 1.041047, 9.576884]]}}, "alignment": "type II or III, which this method doesn't settle. In the free sheets the conduction edge of PtSeS is 0.08 eV below the valence edge of WSTe, and with the dipole it is 0.50 eV above", "barriers_from_first_into_second_eV": {"electron": -1.151, "hole": 1.613}, "stack": {"principal_strains": [[0.0173, 0.0173], [-0.0164, -0.0164]], "spacing_A": 3.61, "rigid_binding_meV_per_A2": 16.94, "rise_of_second_sheet_by_the_dipole_eV": 0.576, "before_relaxing": {"symbols": ["S", "W", "Te", "S", "W", "Te", "S", "W", "Te", "S", "W", "Te", "S", "W", "Te", "S", "W", "Te", "S", "W", "Te", "S", "W", "Te", "S", "W", "Te", "S", "W", "Te", "S", "W", "Te", "S", "W", "Te", "S", "W", "Te", "S", "Pt", "Se", "S", "Pt", "Se", "S", "Pt", "Se", "S", "Pt", "Se", "S", "Pt", "Se", "S", "Pt", "Se", "S", "Pt", "Se", "S", "Pt", "Se", "S", "Pt", "Se", "S", "Pt", "Se", "S", "Pt", "Se", "S", "Pt", "Se"], "cell": [[12.28712, 0.0, 0.0], [-6.143561, 10.640957, 0.0], [0.0, 0.0, 23.440121]], "positions": [[-1.417746, 8.458196, 7.0], [-2.835491, 9.822421, 8.476005], [-1.417746, 8.458196, 10.371237], [1.890325, 7.639661, 7.0], [0.47258, 9.003886, 8.476005], [1.890325, 7.639661, 10.371237], [5.198395, 6.821126, 7.0], [3.780651, 8.185351, 8.476005], [5.198395, 6.821126, 10.371237], [8.506466, 6.002591, 7.0], [7.088722, 7.366816, 8.476005], [8.506466, 6.002591, 10.371237], [-0.472583, 5.184056, 7.0], [-1.890327, 6.548281, 8.476005], [-0.472583, 5.184056, 10.371237], [2.835488, 4.365521, 7.0], [1.417744, 5.729746, 8.476005], [2.835488, 4.365521, 10.371237], [6.143559, 3.546986, 7.0], [4.725815, 4.911211, 8.476005], [6.143559, 3.546986, 10.371237], [9.45163, 2.72845, 7.0], [8.033885, 4.092676, 8.476005], [9.45163, 2.72845, 10.371237], [0.472581, 1.909915, 7.0], [-0.945164, 3.27414, 8.476005], [0.472581, 1.909915, 10.371237], [3.780652, 1.09138, 7.0], [2.362907, 2.455605, 8.476005], [3.780652, 1.09138, 10.371237], [7.088722, 0.272845, 7.0], [5.670978, 1.63707, 8.476005], [7.088722, 0.272845, 10.371237], [4.253232, 10.095266, 7.0], [8.979049, 0.818535, 8.476005], [4.253232, 10.095266, 10.371237], [-4.725817, 9.276731, 7.0], [0.0, 0.0, 8.476005], [-4.725817, 9.276731, 10.371237], [8.501413, 0.17, 13.863237], [9.52534, 1.943493, 15.087399], [7.477486, 1.943492, 16.440121], [5.429633, 5.490479, 13.863237], [6.453559, 7.263971, 15.087399], [4.405705, 7.263971, 16.440121], [5.429633, 1.943493, 13.863237], [6.453559, 3.716986, 15.087399], [4.405706, 3.716985, 16.440121], [-0.713928, 9.037464, 13.863237], [6.45356, 0.17, 15.087399], [4.405706, 0.17, 16.440121], [2.357852, 7.263971, 13.863237], [3.381779, 9.037464, 15.087399], [1.333925, 9.037464, 16.440121], [2.357853, 3.716986, 13.863237], [3.381779, 5.490478, 15.087399], [1.333926, 5.490478, 16.440121], [2.357853, 0.17, 13.863237], [3.38178, 1.943493, 15.087399], [1.333926, 1.943492, 16.440121], [-0.713927, 5.490479, 13.863237], [0.309999, 7.263971, 15.087399], [-1.737855, 7.263971, 16.440121], [-0.713927, 1.943493, 13.863237], [0.309999, 3.716986, 15.087399], [-1.737854, 3.716985, 16.440121], [5.429632, 9.037464, 13.863237], [0.31, 0.17, 15.087399], [10.549266, 0.17, 16.440121], [-3.785707, 7.263971, 13.863237], [-2.761781, 9.037464, 15.087399], [-4.809635, 9.037464, 16.440121], [8.501413, 3.716986, 13.863237], [-2.761781, 5.490478, 15.087399], [7.477486, 5.490478, 16.440121]]}, "relaxed": {"symbols": ["S", "W", "Te", "S", "W", "Te", "S", "W", "Te", "S", "W", "Te", "S", "W", "Te", "S", "W", "Te", "S", "W", "Te", "S", "W", "Te", "S", "W", "Te", "S", "W", "Te", "S", "W", "Te", "S", "W", "Te", "S", "W", "Te", "S", "Pt", "Se", "S", "Pt", "Se", "S", "Pt", "Se", "S", "Pt", "Se", "S", "Pt", "Se", "S", "Pt", "Se", "S", "Pt", "Se", "S", "Pt", "Se", "S", "Pt", "Se", "S", "Pt", "Se", "S", "Pt", "Se", "S", "Pt", "Se"], "cell": [[12.28712, 0.0, 0.0], [-6.143561, 10.640957, 0.0], [0.0, 0.0, 23.583645]], "positions": [[-1.417561, 8.456797, 7.000899], [-2.836514, 9.821931, 8.455996], [-1.420927, 8.454053, 10.326264], [1.888616, 7.640281, 7.000298], [0.470127, 9.005444, 8.453162], [1.885444, 7.64251, 10.322694], [5.198988, 6.821969, 7.001708], [3.779877, 8.186961, 8.454618], [5.196823, 6.823777, 10.330253], [8.50555, 6.002273, 7.001731], [7.088544, 7.3663, 8.45684], [8.507148, 5.997344, 10.329986], [-0.471873, 5.185145, 7.0], [-1.891638, 6.546511, 8.452444], [-0.469768, 5.181478, 10.320761], [2.836591, 4.365151, 7.000866], [1.419177, 5.730146, 8.450701], [2.839065, 4.37041, 10.32512], [6.143886, 3.546939, 7.003069], [4.727572, 4.912689, 8.454489], [6.144857, 3.547729, 10.333792], [9.451762, 2.727613, 7.001946], [8.034769, 4.091403, 8.455764], [9.453948, 2.726123, 10.331288], [0.473201, 1.908112, 7.001944], [-0.943717, 3.272514, 8.453388], [0.477493, 1.91117, 10.328993], [3.780495, 1.091188, 7.002147], [2.365004, 2.455777, 8.454956], [3.782261, 1.092223, 10.332275], [7.088729, 0.273581, 7.002111], [5.670786, 1.637357, 8.456176], [7.084799, 0.273204, 10.332113], [4.254533, 10.09595, 7.002483], [8.978232, 0.818358, 8.456428], [4.25069, 10.096884, 10.331848], [-4.726845, 9.277234, 7.002568], [0.000288, -0.000415, 8.457993], [-4.725612, 9.275179, 10.332648], [8.502241, 0.171526, 13.936344], [9.524527, 1.944057, 15.190004], [7.477929, 1.944677, 16.583645], [5.428635, 5.485882, 13.936434], [6.452859, 7.263852, 15.188574], [4.406272, 7.264186, 16.581648], [5.431013, 1.942871, 13.934403], [6.452933, 3.716752, 15.19009], [4.406428, 3.714673, 16.583108], [-0.708844, 9.041796, 13.940913], [6.454313, 0.171007, 15.191421], [4.406647, 0.169796, 16.582978], [2.361642, 7.260506, 13.944874], [3.382892, 9.038632, 15.18989], [1.335423, 9.03786, 16.582648], [2.35561, 3.712622, 13.941984], [3.382174, 5.489458, 15.192768], [1.333924, 5.489924, 16.583066], [2.356721, 0.170948, 13.935378], [3.382167, 1.942082, 15.19009], [1.334576, 1.943266, 16.581569], [-0.717461, 5.493604, 13.946403], [0.310244, 7.264687, 15.193258], [-1.737835, 7.265103, 16.582082], [-0.719295, 1.944241, 13.938276], [0.309328, 3.716341, 15.19195], [-1.738672, 3.716744, 16.582644], [5.430801, 9.035784, 13.935587], [0.309742, 0.169931, 15.18856], [10.54914, 0.171033, 16.581907], [-3.785263, 7.267182, 13.937712], [-2.762028, 9.038212, 15.189227], [-4.809357, 9.036605, 16.580578], [8.49818, 3.718995, 13.936162], [-2.763722, 5.491194, 15.19211], [7.475847, 5.490215, 16.583065]]}}, "notes_on_the_results": {"warnings": ["Whatever its alignment is said to be, the junction has next to no gap, by HSE06's or r²SCAN's edges or at the k-points of the strained stack. Electrons can then cross between the sheets, which the stack's coarse k-mesh counts badly, so the dipole, the barriers and the type of alignment are unreliable."]}, "run_times": ["r²SCAN+rVV10 relaxation of a free sheet in VASP, on 10×10 k-points (3 atoms): 247 s on 16 vCPUs (Intel Xeon).", "r²SCAN and HSE06 bands of a free sheet in VASP, on 18×18 k-points, 2 runs (3 atoms): 274 to 421 s each on 16 vCPUs (AMD EPYC).", "r²SCAN bands of a free sheet with spin–orbit coupling in VASP, on 36×36 k-points, 2 runs (3 atoms): 374 to 406 s each on 16 vCPUs (Intel Xeon).", "r²SCAN+rVV10 relaxation of a free sheet in VASP, on 9×9 k-points (3 atoms): 334 s on 16 vCPUs (Intel Xeon).", "r²SCAN+rVV10 search for the stack's spacing in VASP, on 2×2 k-points (75 atoms): 1,420 s on 60 vCPUs (AMD EPYC).", "r²SCAN+rVV10 relaxation of the stack in VASP, on 2×2 k-points (75 atoms): 1,388 s on 60 vCPUs (AMD EPYC).", "r²SCAN+rVV10 energy and dipole of the stack in VASP, on 2×2 k-points (75 atoms): 668 s on 60 vCPUs (Intel Xeon).", "r²SCAN+rVV10 energy and dipole of the stack's lower sheet in VASP, on 2×2 k-points (39 atoms): 468 s on 60 vCPUs (Intel Xeon).", "r²SCAN+rVV10 energy and dipole of the stack's upper sheet in VASP, on 2×2 k-points (36 atoms): 221 s on 60 vCPUs (AMD EPYC)."]}